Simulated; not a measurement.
{"formula": "ZrS3", "space_group": "P2_1/m", "property": "relaxed structure and ground state", "method": {"name": "MS2", "program": "VASP 6.6.1", "in_general": "The crystal is relaxed with density functional theory in VASP, a plane-wave PAW code, using MS2, a meta-GGA functional, with spin. DFT starts from a learned potential's guess (PET-MAD or PET-OMat) where that lies near the starting structure, and from the starting structure too where the guess goes far. A few collinear magnetic orders are tried wherever a moment survives, and the relaxation keeps the starting symmetry unless such an order lowers it. All this is at 0 K, for perfectly ordered crystals, without zero-point energy, spin–orbit coupling, a Hubbard U or long-range dispersion forces. VASP gives the energies, forces and stresses, and our own optimiser moves the atoms and the cell, with the stress corrected for the finite cutoff. In our tests, runs on one structure settled in states up to 0.17 eV per atom apart, and volumes were up to 8% too small."}, "values": {"volume_Å3_per_atom": 21.86, "density_g_per_cm3": 3.56, "formation_energy_eV_per_atom": -1.357, "band_gap_eV": 1.44, "least_direct_gap_eV": 1.45, "magnetic_order": "none"}, "structure": {"cell": {"a": 5.173, "b": 3.636, "c": 9.374, "beta": 97.39}, "sites": [["Zr", "2e", 0.2152, 0.25, 0.3508], ["S", "2e", 0.0246, 0.25, 0.818], ["S", "2e", 0.6229, 0.25, 0.8174], ["S", "2e", 0.7379, 0.25, 0.4481]], "relaxed_in": "MS2", "starting_structure": "a calculated one from the Materials Project", "before_relaxation": {"space_group": "P2_1/m", "cell": {"a": 5.178, "b": 3.652, "c": 9.198, "beta": 97.42}, "sites": [["Zr", "2e", 0.2152, 0.25, 0.3482], ["S", "2e", 0.0234, 0.25, 0.8238], ["S", "2e", 0.6257, 0.25, 0.8241], ["S", "2e", 0.7379, 0.25, 0.4472]]}}, "notes_on_the_results": {"notes": ["Relaxed ZrS₃: space group P2_1/m, 8 atoms in the primitive cell, 21.86 Å³ per atom, 3.56 g/cm³", "Neighbours: Zr has 8 S (4 at 2.61, 2 at 2.62 and 2 at 2.74 Å). S1 has 1 S at 2.08 Å and 2 Zr at 2.62 Å. S2 has 1 S at 2.08 Å and 2 Zr at 2.61 Å. S3 has 4 Zr (2 at 2.61 and 2 at 2.74 Å). The shortest Zr–Zr distance is 3.64 Å.", "The strongest bonds, judged by their lengths, form layers, and the shortest contact between those is S–S at 3.90 Å.", "Formation energy: −1.357 eV per atom, from hcp Zr (space group P6_3/mmc) and orthorhombic S₈ (space group Fddd).", "Magnetism: no moments survive from a start with parallel spins.", "Band gap (MS2): 1.44 eV, indirect, from Γ to the zone-boundary point k = (0, 0, 0.5). The least direct gap is 1.45 eV, at the zone-boundary point k = (0, 0, 0.5). Here k is in the reciprocal axes of the conventional cell."]}, "run_times": {"this_calculation": ["VASP, MS2 single point (8 atoms, 32 k-points, spin-polarised, light settings): 96 s on 4 vCPUs (AMD EPYC).", "The learned potential PET-OMat, finite-difference Hessian to precondition DFT's relaxation, 2 runs (8 atoms): 7 to 10 s each on 4 vCPUs (AMD EPYC).", "VASP, MS2 relaxation (8 atoms, 32 k-points, 4 steps): 3.5 min on 4 vCPUs (AMD EPYC).", "VASP, MS2 relaxation (8 atoms, 120 k-points, 3 steps): 2.5 min on 16 vCPUs (AMD EPYC).", "VASP, MS2 single point with band energies (8 atoms, 60 k-points, bands at 160 k-points): 8.6 min on 4 vCPUs (AMD EPYC).", "Together these used 97 vCPU-minutes."]}}